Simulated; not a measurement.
{"formula": "Y4GeSi3", "space_group": "Pmm2", "property": "surface energy and work function", "of": {"face": "(0 1 0)", "terminations": ["Y2GeSi, with Y2Si2 at 2.15 Å beneath it as cut", "Y2Si2, with Y2GeSi at 2.14 Å beneath it as cut"]}, "method": {"name": "r²SCAN on a slab", "program": "dft", "known_error": "In our r²SCAN tests, work functions were 0.2 eV too low on average and up to 0.7 (37 faces of 16 crystals), and five elements' mean surface energies within 21% of measurement; compounds' are untested."}, "notes": ["The surface stress is rough: in our test on one face of a metal, it went from 0.8 to 1.9 N/m with the mesh and the thickness.", "The slab's two sides differ, so its energy and stress are their means, and any pair of numbers is in the order of the terminations.", "The slab is bare and stoichiometric. A learned potential (PET-OMat) chose its cut and starting positions, from which r²SCAN relaxed it, with its middle held. A reconstruction may have been missed, and no other thickness was tried."], "values": {"mean_surface_energy_J_per_m2": 1.67, "work_function_eV": [3.76, 3.73], "mean_tensile_surface_stress_averaged_over_directions_N_per_m": 1.1, "outer_atoms_move_out_from_slab_middle_A": [{"Y": -0.03, "Ge": 0.06, "Si": -0.05}, {"Y": 0.0, "Si": -0.03}]}, "structure": {"cell": {"a": 3.865, "b": 4.291, "c": 10.597}, "sites": [["Y", "1a", 0, 0, 0], ["Y", "1b", 0, 0.5, 0.497], ["Y", "1c", 0.5, 0, 0.2782], ["Y", "1d", 0.5, 0.5, 0.7791], ["Ge", "1a", 0, 0, 0.718], ["Si", "1b", 0, 0.5, 0.2137], ["Si", "1c", 0.5, 0, 0.558], ["Si", "1d", 0.5, 0.5, 0.0622]], "relaxed_in": "r²SCAN", "starting_structure": "a guess, made by putting other elements into another crystal's structure, and relaxing or resizing it with learned potentials", "slab": {"atoms": 24, "thickness_A": 12.9, "surface_cell": {"a": 3.86, "b": 10.6, "gamma": 90.0}}}, "ground_state": {"method": "r²SCAN", "program": "dft", "energy_above_hull_meV_per_atom": 5, "magnetic_order": "none"}, "notes_on_the_results": {"notes": ["The cut breaks 22.0 Y–Si (2.96 to 3.18 Å), 9.8 Y–Y (3.70 to 3.72 Å) and 7.3 Y–Ge (2.96 to 3.18 Å) bonds per nm², for the two new faces together."]}, "run_times": {"this_property": ["The learned potential PET-OMat, first guess at the structure, which DFT may not use (8 atoms): 8 s on 4 vCPUs (Intel Xeon).", "The learned potential PET-OMat, screening and relaxations of candidate slabs, 3 runs (at most 112 atoms): from 17 s (1 face) to 2.0 min (13 faces) on 16 vCPUs (AMD EPYC), summing to 2.8 min.", "r²SCAN relaxation in a fixed cell, 4 runs (cell with vacuum): from 9 s (8 atoms, 90 k-points, 4 steps) to 30 s (24 atoms, 36 k-points, 5 steps) on 16 vCPUs (AMD EPYC), summing to 81 s.", "r²SCAN single point, 2 runs (8 atoms, 182 k-points, cell with vacuum): 23 to 25 s each on 4 vCPUs (AMD EPYC).", "r²SCAN single point, 5 runs: from 12 s (8 atoms, 1,274 k-points) to 31 s (24 atoms, 84 k-points, cell with vacuum) on 16 vCPUs (AMD EPYC), summing to 1.7 min.", "Together these used 97 vCPU-minutes.", "These runs were for 4 cuts of its faces together."]}}